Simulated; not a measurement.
{"formula": "CsMn2Br6", "space_group": "C2/m", "property": "band gap", "method": {"name": "HSE06, without phonons or spin–orbit coupling", "program": "dft", "known_error": "We have no test on such magnets, and in our tests on 44 magnetic insulators of 3d metals HSE06 missed the measured gap by 0.7 eV on average."}, "notes": ["The least direct gap is taken within one spin.", "HSE06's band edges were sought on its k-mesh, at points where the ground state's bands lie at or near their edges, and where its own levels pointed to a narrower gap. So a place that symmetry doesn't fix is usually taken from those bands, and is only rough.", "HSE06 can hold up moments and open a false gap in a compound that is really a metal, as many with one d electron or a mixed valence are.", "Coordinates of k are in the reciprocal axes of the conventional cell.", "The remaining notes are on the crystal's structure and ground state.", "r²SCAN+U+rVV10 can choose the wrong magnetic order, or give one to a crystal that really has none."], "caution": "The crystal's structure or ground state is in some doubt; see the notes after the results.", "structure": {"cell": {"a": 6.977, "b": 11.296, "c": 8.163, "beta": 92.8}, "sites": [["Cs", "2a", 0, 0, 0], ["Mn", "4h", 0, 0.3273, 0.5], ["Br", "4i", 0.3668, 0, 0.3178], ["Br", "8j", 0.1875, 0.1834, 0.689]], "relaxed_in": "r²SCAN+U+rVV10 (U = 1.7 eV on Mn)", "starting_structure": "a calculated one from the Alexandria database"}, "values": {"band_gap_eV": 0.55, "gap_type": "indirect, but nearly direct", "valence_top_at": "Γ", "conduction_bottom_at": "near k = (0, 0.64, 0.48)", "least_direct_gap_eV": 0.58, "least_direct_gap_at": "zone-boundary point k = (0.5, 0.5, −0.5)", "sizes_of_the_largest_moments_within_atomic_spheres_μB": {"Mn": 4.32}}, "ground_state": {"method": "r²SCAN+U+rVV10", "program": "dft", "energy_above_hull_meV_per_atom": 81, "band_gap_eV": 0.19, "magnetic_order": "ferromagnetic", "kind_of_order_is_decided_in_this_method": false}, "notes_on_the_results": {"notes": ["Both edges belong to the majority spin.", "The remaining notes are on the crystal's structure and ground state.", "The crystal's relaxation began in space group P-31m with 9 atoms in the primitive cell, and didn't keep that symmetry.", "The magnetic order is undecided, since an order that lay near or below parallel spins in rougher runs has no final run on this structure."]}, "run_times": {"this_property": ["HSE06 single point with band energies, 3 runs (9 atoms, 24 k-points, spin-polarised): from 21 s to 56 s (both of those: bands at 6 k-points) on 16 vCPUs (Intel Xeon), summing to 1.9 min.", "PBEsol+U single point, 2 runs (9 atoms, 12 k-points, spin-polarised): 9 s each on 4 vCPUs (Intel Xeon).", "PBEsol+U search for the lowest filling of the orbitals (9 atoms, 12 k-points, spin-polarised, light settings): 8 s on 4 vCPUs (Intel Xeon).", "Together these used 31 vCPU-minutes."]}}